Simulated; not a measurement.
{"property": "migration barrier of a dopant or an impurity", "host": "LaAlO3", "host_structure": "rhombohedral", "guest": "W", "defect": "interstitial W", "charge": 2, "unpaired_electrons": 2, "choice_of_charge": "A rough first look in r²SCAN tried the charges +6, +5, +4, +3 and +2. This one was taken as the lowest of those over part of the gap. It needn't be the stable one at a given Fermi level.", "definition": "The highest point of the lowest path that was found on which the guest can travel without end in at least one direction, counted from the defect's lowest form (a form is a relaxed local minimum), at a fixed charge and spin. As for diffusion in equilibrium, the path needn't pass through that form, though a guest that starts there has to get out of it first. The guest may take a host atom's site while that atom stays beside it (within 3.3 Å for the lowest form, unless the path has a lower one, and about 4.7 Å on the way, or 0.3 Å more in the larger cell). It leaves out the energy to form the defect, and any trapping at others.", "method": "Plane-wave PAW DFT in our DFT code, on the host's r²SCAN lattice, with the supercell fixed and all atoms free. Forms were relaxed from many starts and joined by climbing-image elastic bands, in r²SCAN at 420 eV, in 80 sites with one mean-value k-point. The search then went on from its low forms and hops in 270 sites with the Γ point. In all it took 229 relaxations and 192 bands in r²SCAN. r²SCAN's barrier is from single points on the deciding structures, at 520 eV with one mean-value k-point. HSE06's adds to each of those the change from r²SCAN to HSE06 in the 80-site cell, where both relaxed the forms and the bands. HSE06 had no search of its own. The number of unpaired electrons was held, and a path on which it changes could be lower. A charged cell has a uniform background, and no correction, which would nearly cancel in a barrier. There is no zero-point, thermal, spin–orbit or added dispersion term.", "known_errors": "Against measured barriers of interstitials, r²SCAN missed 13 in covalent semiconductors, mostly silicon, by 0.11 eV on average (at worst 0.75 too low); 5 of H, Li and He in TiO₂, SnO₂ and In₂O₃ by 0.42 eV on average (at worst 1.15 too low); and 10 loosely measured ones, most in nitrides, by 0.43 eV on average (at worst 1.15 too low). HSE06 did about as well. None was of a halogen or in HfO₂, ZrO₂ or Al₂O₃, and a measured barrier can include trapping or be along a harder direction. The search can miss a lower form or path. A second one, with other random starts and twice the effort, moved 3 of 97 barriers by over 0.1 eV. VASP, on the same structures, came within 0.02 eV of 18 r²SCAN barriers of closed-shell defects in hosts with a gap, on average, and 0.11 at worst.", "doubts": ["Some of these results are doubtful; see the notes after them."], "migration_barrier_eV": {"r2SCAN": 1.5, "HSE06": 1.48}, "r2SCAN_barrier_is_for_travel": "along [1 2 -1]", "directions": {"about": "These are r²SCAN's as relaxed, and those by extent count from form A. Directions and planes are in the conventional cell, and stand for their equivalents, which together may span more dimensions than one path does. All but the lowest had a lighter search, and so are upper bounds.", "r2SCAN_barriers_by_extent_of_travel_eV": {"along [1 2 -1]": 1.49, "in all three dimensions": 1.59}}, "path": {"about": "Structures and energies here are r²SCAN's as relaxed, before the final single points, and energies count from form A. A letter stands for all of a form's copies by symmetry, and a hop may be taken either way. Up to five of the lowest forms are listed, with those on the path. Other atoms than those named may lie well off their sites.", "forms": {"A": {"r2SCAN_energy_eV": 0.0, "is": "W between the sites. Nearest to the guest are 4 O at 1.97 Å."}, "B": {"r2SCAN_energy_eV": 1.06, "is": "W between the sites. Nearest to the guest are 5 O at 1.92 to 2.16 Å and 1 La at 2.28 Å."}, "C": {"r2SCAN_energy_eV": 1.12, "is": "W on a site of Al, with a displaced Al atom 2.5 Å from it. Nearest to the guest are 6 O at 2.03 to 2.09 Å and 1 Al at 2.52 Å."}, "D": {"r2SCAN_energy_eV": 1.17, "is": "W between the sites. Nearest to the guest are 5 O at 1.92 to 2.16 Å and 1 La at 2.28 Å."}, "E": {"r2SCAN_energy_eV": 1.79, "is": "W between the sites. Nearest to the guest are 3 O at 1.87 Å and 1 Al at 2.26 Å."}}, "hops": [{"hop": 1, "between": ["A", "B"], "largest_moves": "W by 1.3 Å", "r2SCAN_energies_along_it_eV": [0.0, 0.06, 0.43, 0.86, 1.49, 1.06], "is_the_highest": true, "its_moments_or_occupations_change_on_the_way": true}], "a_sequence_of_hops_that_repeats": [1, 1], "at_the_highest_saddle": "Nearest to the guest are 5 O at 1.92 to 2.33 Å and 1 La at 2.37 Å."}, "other_spins_with_energies_over_this_lowest_form": [{"unpaired_electrons": 0, "is_a_closed_shell": true, "lowest_form_eV": {"r2SCAN": 0.42, "HSE06": 0.36}, "top_of_its_path_eV": {"r2SCAN": 1.05, "HSE06": 1.02}}], "r2SCAN_as_relaxed_by_sites_in_the_supercell_eV": {"80": 1.56, "270": 1.49, "80, for the larger cell's form and saddle": 1.61}, "structures": {"about": "The cells are the host's r²SCAN ones. The atoms are those within 4.5 Å of the guest, in Å from it, as r²SCAN relaxed them. The saddle needn't lie beside the lowest form.", "space_group": "R-3c (167)", "conventional_cell_ang": [[5.368, 0.0, 0.0], [-2.684, 4.649, 0.0], [0.0, 0.0, 13.11]], "supercell_ang": [[-8.052, -4.649, 13.11], [-8.052, 4.649, -13.11], [0.0, -9.297, -13.11]], "lowest_form": ["W 0.00 0.00 0.00", "O -0.09 -1.56 -1.20", "O 0.09 1.56 1.20", "O -1.48 -0.75 1.07", "O 1.48 0.76 -1.07", "La -1.84 1.09 -1.50", "La 1.84 -1.09 1.50", "Al -1.41 0.82 2.30", "Al 1.41 -0.82 -2.30", "Al -1.40 -2.45 0.00", "Al 1.40 2.45 0.00", "O 0.09 -2.98 1.11", "O -0.09 2.98 -1.11", "O 0.07 0.16 -3.30", "O -0.07 -0.16 3.30", "O -2.62 1.71 1.09", "O 2.62 -1.71 -1.09", "O -2.78 -1.69 -1.10", "O 2.78 1.69 1.10", "O 1.23 -2.28 -3.37", "O -1.23 2.28 3.36", "O -1.25 -3.93 -1.04", "O 1.25 3.94 1.04", "O -2.79 0.07 3.22", "O 2.79 -0.07 -3.23", "La -1.33 -2.34 3.30", "La 1.34 2.35 -3.30", "O -2.60 -3.18 1.17", "La -1.36 3.90 1.09", "La 1.36 -3.90 -1.09", "O 2.60 3.18 -1.16", "La -1.37 -2.33 -3.32", "La 1.37 2.33 3.32", "O -2.69 -0.10 -3.34", "O 2.69 0.10 3.34", "La -4.08 -0.77 1.09", "La 4.08 0.77 -1.09", "O -4.10 0.73 -1.04", "O 4.10 -0.73 1.04", "O 1.48 -2.43 3.43", "O -1.47 2.43 -3.43", "O 2.84 -3.23 1.18", "O -2.84 3.23 -1.18"], "highest_saddle": ["W 0.00 0.00 0.00", "O -1.76 -0.69 0.30", "O 0.13 1.99 0.20", "O -0.11 -0.87 -1.95", "O 0.00 0.34 2.22", "O 0.25 -2.31 0.18", "La 2.28 -0.54 0.33", "Al -1.38 1.44 1.51", "Al -1.37 -2.07 -0.96", "O 1.65 1.15 -1.86", "La -1.32 1.36 -2.17", "Al 1.53 2.75 -0.89", "O -2.51 2.15 0.29", "La -1.23 -1.93 2.43", "Al 1.48 -0.31 -3.03", "O 1.73 -1.89 2.43", "O 2.95 2.05 0.25", "O -2.70 -1.38 -2.04", "O 2.81 -1.30 -1.97", "O -2.65 0.67 2.50", "O 2.86 0.57 2.45", "Al 1.53 -0.34 3.49", "O -1.00 2.84 2.48", "O -2.48 -3.06 0.12", "Al 1.51 -3.43 1.32", "La 1.53 2.77 2.41", "O 0.14 3.42 -2.05", "La -4.05 -0.32 0.21", "O -0.95 -3.48 -2.01", "O 3.04 -2.79 0.25", "O 0.24 0.63 -4.15", "La 1.52 -3.46 -1.99", "O -3.76 1.18 -1.93", "O 4.43 -0.35 0.21", "O 1.36 4.27 0.22"]}, "notes_on_the_results": {"doubts": ["If the spin changes on the way, to 0 unpaired electrons, the barrier in r²SCAN could be as low as 1.05 eV, or lower if opposite spins part. The crossing between the spins wasn't calculated.", "If the spin changes on the way, to 0 unpaired electrons, the barrier in HSE06 could be as low as 1.02 eV, or lower if opposite spins part. The crossing between the spins wasn't calculated."]}, "warnings_in_any_run_including_those_set_aside": {"cutoff_below_recommended": "The cutoff of 420 eV is below the recommended 500 eV.", "changed_orbitals": "An atom's p, d or f electrons moved to other orbitals or atoms between two SCF runs.", "changed_spin": "The magnetic moment of an atom or the cell changed by 0.9 Bohr magnetons between two SCF runs.", "neb_electronic_states": "The barrier may be based on energies from two different electronic states.", "neb_end_point": "The first end point is at least 0.135 eV higher than another geometry on the same side of the energy maximum, so the barrier from this end point is underestimated.", "barrier_in_doubt": "The path is highest at an end point, so it has no barrier, to the accuracy of force_tolerance.", "lost_moment": "An atom or the cell lost its initial magnetic moment."}, "run_times": ["a first look at one charge, with several r²SCAN relaxations side by side, in our DFT code (81 atoms): 419 s on 16 vCPUs (AMD EPYC).", "a stretch of the search, which is many r²SCAN relaxations and elastic bands, in our DFT code, 12 runs (81 to 271 atoms): 210 to 7,791 s each on 16 vCPUs (AMD EPYC).", "a stretch of the search, which is many r²SCAN relaxations and elastic bands, in our DFT code (81 atoms): 5,589 s on 32 vCPUs (AMD EPYC).", "r²SCAN single point, in our DFT code, 7 runs (81 atoms): 12 to 21 s each on 16 vCPUs (AMD EPYC).", "r²SCAN single point, at the higher cutoff and on the finer mesh, in our DFT code, 9 runs (271 atoms): 73 to 224 s each on 16 vCPUs (AMD EPYC).", "relaxations in r²SCAN and then in HSE06, in our DFT code, 2 runs (81 atoms): 78 to 197 s each on 16 vCPUs (AMD EPYC).", "elastic bands in r²SCAN and then in HSE06, with their ends' relaxations, in our DFT code, 7 runs (81 atoms): 628 to 2,017 s each on 16 vCPUs (AMD EPYC).", "HSE06 single point, in our DFT code, 2 runs (81 atoms): 73 to 114 s each on 16 vCPUs (AMD EPYC).", "r²SCAN single points that test a closed shell against spin-polarised states, in our DFT code (271 atoms): 436 s on 16 vCPUs (AMD EPYC).", "r²SCAN and HSE06 single points that test a closed shell against spin-polarised states, in our DFT code, 2 runs (81 atoms): 370 to 458 s each on 16 vCPUs (AMD EPYC)."]}